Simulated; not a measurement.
{"formula": "BaLaMgRuO6", "space_group": "I-4", "property": "altermagnetism and spin splitting", "method": {"name": "r²SCAN", "program": "dft", "known_error": "Its classing of a given order agreed with a second analysis for all 137 antiferromagnets in our tests, so it is as sure as the calculated order and structure."}, "notes": ["These values belong to the calculated collinear order, which may well not be the real one, and another order would have others.", "The remaining notes are on the crystal's structure and ground state.", "r²SCAN can choose the wrong magnetic order, or give one to a crystal that really has none."], "caution": "The crystal's structure or ground state is in some doubt; see the notes after the results.", "values": {"is_altermagnet": false, "largest_spin_moment_within_a_sphere_μB": 1.54}, "structure": {"cell": {"a": 5.605, "c": 8.063}, "sites": [["Ba", "2a", 0, 0, 0], ["La", "2b", 0, 0, 0.5], ["Mg", "2c", 0, 0.5, 0.25], ["Ru", "2d", 0, 0.5, 0.75], ["O", "4f", 0, 0.5, 0.5074], ["O", "8g", 0.2007, 0.215, 0.7346]], "relaxed_in": "r²SCAN", "starting_structure": "a calculated one from the Materials Project"}, "ground_state": {"method": "r²SCAN", "program": "dft", "energy_above_hull_meV_per_atom": 14, "magnetic_order": "antiferromagnetic"}, "notes_on_the_results": {"notes": ["In the calculated order, spins are opposed in all of the Ru–Ru pairs at 5.60 Å and in half at 5.65 Å. The real crystal's pattern can be another.", "It isn't an altermagnet, since a translation takes one spin's atoms to the other's, which makes the two spins' bands the same at every k-point. None of the orders that were searched is one.", "The remaining notes are on the crystal's structure and ground state.", "Without a U, the gap in r²SCAN of a compound with moments on an open d shell can be several times too narrow.", "The ground state leaves out spin–orbit coupling, which is strong on Ru, and can change or remove the moments, and with them the order and any gap."]}}